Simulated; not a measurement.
{"formula": "TlAg2MnBr6", "space_group": "R3", "property": "electric field gradients and quadrupole couplings", "method": {"name": "r²SCAN+U+rVV10 (U = 1.7 eV on Mn)", "program": "dft", "known_error": "In our tests on 74 crystals, none a known magnet or with a U, 83 quadrupole couplings lay typically 10% from the measured ones, but small ones can be far off, and in four salts with nearly degenerate d orbitals Fe's Mössbauer splittings were mostly 1.6 to 3 times too large."}, "notes": ["The gradients are for atoms at rest. Vzz is the tensor's principal value of largest size. A coupling is the size of eQVzz/h, for the isotope's tabulated quadrupole moment Q (Stone, IAEA, INDC(NDS)-0833, 2021). A site's number counts its element's sites in the structure's order.", "Spin–orbit coupling is left out, which can move the gradients at and beside Tl. In our tests it moved some heavy elements' by next to nothing, and Bi's in Bi₂Se₃ by over half.", "We haven't compared a gradient at Tl with measurement, so the known error doesn't cover it.", "The gradients are those of the magnetic state, whose order, uneven filling of the orbitals or slight distortion can give a site a gradient or an asymmetry that the structure's symmetry forbids. Where it makes a site's atoms differ, the largest is given. An NQR line leaves out the hyperfine field of that order, which would split it.", "The remaining notes are on the crystal's structure and ground state.", "r²SCAN+U+rVV10 can choose the wrong magnetic order, or give one to a crystal that really has none."], "caution": "Some of these results are doubtful; see the notes after them.", "structure": {"cell": {"a": 7.086, "c": 19.5}, "sites": [["Tl", "3a", 0, 0, 0], ["Ag", "3a", 0, 0, 0.1922], ["Ag", "3a", 0, 0, 0.7097], ["Mn", "3a", 0, 0, 0.5227], ["Br", "9b", 0.0077, 0.3349, 0.4541], ["Br", "9b", 0.0886, 0.7464, 0.2786]], "relaxed_in": "r²SCAN+U+rVV10 (U = 1.7 eV on Mn)", "starting_structure": "a calculated one from the Alexandria database"}, "values": {"sites": {"Tl": {"Vzz_1e21_V_per_m2": 6.46, "asymmetry": 0.01}, "Ag1": {"Vzz_1e21_V_per_m2": 0.85, "asymmetry": 0.05}, "Ag2": {"Vzz_1e21_V_per_m2": -1.32, "asymmetry": 0.03}, "Mn": {"Vzz_1e21_V_per_m2": 0.12, "asymmetry": 0.17, "isotope": "55Mn", "quadrupole_coupling_size_MHz": 0.955, "highest_NQR_line_MHz": 0.285}, "Br1": {"Vzz_1e21_V_per_m2": -21.1, "asymmetry": 0.53, "Vzz_axis": "at 89° to its shortest bond (to Mn)", "isotope": "79Br", "quadrupole_coupling_size_MHz": 158, "highest_NQR_line_MHz": 82.4}, "Br2": {"Vzz_1e21_V_per_m2": 21.4, "asymmetry": 0.66, "Vzz_axis": "towards a neighbouring Ag", "isotope": "79Br", "quadrupole_coupling_size_MHz": 160, "highest_NQR_line_MHz": 85.5}}}, "ground_state": {"method": "r²SCAN+U+rVV10", "program": "dft", "energy_above_hull_meV_per_atom": 60, "magnetic_order": "antiferromagnetic", "kind_of_order_is_decided_in_this_method": false}, "notes_on_the_results": {"notes": ["By Löwdin's projections, Br1's p orbital along the axis of Vzz holds 1.93 electrons, and the two across it 1.79 each on average; Br2's p orbital along the axis of Vzz holds 1.73 electrons, and the two across it 1.86 each on average. These counts move charge from anions to cations, so they compare only between sites with like neighbours, and to about 0.03 electron. In our tests an imbalance of under 0.2 electron followed the gradient poorly.", "At Tl, Ag1, Ag2 and Mn, a coarser mesh of k-points may change the gradient by up to a quarter, or by 0.04 × 10²¹ V/m² where it is small.", "The remaining notes are on the crystal's structure and ground state.", "The crystal's relaxation moved far from the starting structure.", "The crystal's relaxation began in space group P1 with 10 atoms in the primitive cell, and ended within 0.03 Å of the higher symmetry of space group R3.", "The magnetic order is undecided, since the lowest states are too close to rank with confidence.", "The electrons with a U may settle in several states, and this is the lowest that a search found in this cell.", "The crystal comes out as a metal with its U, which suits insulators: a U favours moments, and an order of charges or orbitals that would open a gap can be missed."]}, "run_times": {"this_property": ["r²SCAN+U+rVV10 single point with electric field gradients, 2 runs (20 atoms, spin-polarised): 8.3 min (168 k-points) and 30 min (360 k-points) on 16 vCPUs (Intel Xeon).", "r²SCAN+U+rVV10 single point (20 atoms, 196 k-points, spin-polarised): 13 min on 16 vCPUs (Intel Xeon).", "Together these used 14 vCPU-hours."]}}